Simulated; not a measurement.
{"formula": "Sc2Pt9In", "space_group": "P4/mmm", "property": "electric field gradients and quadrupole couplings", "method": {"name": "r²SCAN", "program": "dft", "known_error": "These runs use's own PAW data, which differ from the ground state's."}, "notes": ["The gradients are for atoms at rest. Vzz is the tensor's principal value of largest size. A coupling is the size of eQVzz/h, for the isotope's tabulated quadrupole moment Q (Stone, IAEA, INDC(NDS)-0833, 2021). A site's number counts its element's sites in the structure's order.", "Spin–orbit coupling is left out, which can move the gradients at and beside Pt and In. In our tests it moved some heavy elements' by next to nothing, and Bi's in Bi₂Se₃ by over half."], "caution": "Some of these results are doubtful; see the notes after them.", "structure": {"cell": {"a": 3.989, "c": 11.984}, "sites": [["Sc", "2g", 0, 0, 0.3335], ["Pt", "1c", 0.5, 0.5, 0], ["Pt", "2e", 0, 0.5, 0.5], ["Pt", "2h", 0.5, 0.5, 0.3345], ["Pt", "4i", 0, 0.5, 0.1704], ["In", "1a", 0, 0, 0]], "relaxed_in": "r²SCAN", "starting_structure": "a calculated one from the Alexandria database"}, "values": {"sites": {"Sc": {"Vzz_1e21_V_per_m2": -0.11, "asymmetry": 0.0, "isotope": "45Sc", "quadrupole_coupling_size_MHz": 0.564, "highest_NQR_line_MHz": 0.121}, "Pt1": {"Vzz_1e21_V_per_m2": -6.56, "asymmetry": 0.0, "Vzz_axis": "along c"}, "Pt2": {"Vzz_1e21_V_per_m2": -6.13, "asymmetry": 0.09, "Vzz_axis": "at right angles to c"}, "Pt3": {"Vzz_1e21_V_per_m2": -8.28, "asymmetry": 0.0, "Vzz_axis": "along c"}, "Pt4": {"Vzz_1e21_V_per_m2": -8.69, "asymmetry": 0.1, "Vzz_axis": "at right angles to c"}, "In": {"Vzz_1e21_V_per_m2": 1.54, "asymmetry": 0.0, "isotope": "115In", "quadrupole_coupling_size_MHz": 28.7, "highest_NQR_line_MHz": 4.78}}}, "ground_state": {"method": "r²SCAN", "program": "dft", "energy_above_hull_meV_per_atom": 3, "magnetic_order": "none"}, "notes_on_the_results": {"notes": ["By Löwdin's projections in the DFT code, Pt1's d orbitals hold 9.04 electrons, and dxy + dx²−y² − (dxz + dyz)/2 − dz² is +0.06, with z along the axis of Vzz; Pt3's d orbitals hold 8.97 electrons, and dxy + dx²−y² − (dxz + dyz)/2 − dz² is +0.07, with z along the axis of Vzz; Pt4's d orbitals hold 9.00 electrons, and dxy + dx²−y² − (dxz + dyz)/2 − dz² is +0.07, with z along the axis of Vzz. These counts move charge from anions to cations, so they compare only between sites with like neighbours, and to about 0.03 electron. A positive imbalance makes Vzz more positive, but uneven p orbitals, which aren't counted, often outweigh it.", "The gradient at Pt1, Pt2, Pt3 and Pt4 is what is left of large parts that cancel.", "At Sc and In, a coarser mesh of k-points may change the gradient by up to a quarter, or by 0.04 × 10²¹ V/m² where it is small.", "We haven't compared a gradient at Pt1, Pt2, Pt3 and Pt4 with measurement, so the known error doesn't cover it."]}, "run_times": {"this_property": ["r²SCAN single point with electric field gradients (12 atoms, 968 k-points): 48 s on 4 vCPUs (Intel Xeon).", "r²SCAN single point with electric field gradients on a coarser k-mesh as a check (12 atoms, 486 k-points): 46 s on 4 vCPUs (Intel Xeon).", "r²SCAN single point (12 atoms, 486 k-points): 39 s on 4 vCPUs (AMD EPYC).", "Together these used 8.9 vCPU-minutes."]}}